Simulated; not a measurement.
{"formula": "Ag2MgSnSe4", "space_group": "I-4", "property": "Seebeck coefficient against doping and temperature", "of": {"carriers": "electrons"}, "method": {"name": "Boltzmann equation at a constant relaxation time, on r²SCAN's bands with spin–orbit coupling and without rVV10", "program": "The DFT code and BoltzTraP2 26.3.1", "known_error": "In our tests on 18 doped crystals with gaps under 1 eV in r²SCAN, it missed 76 measured coefficients by 24 μV/K in the median, and nine in ten by under 100."}, "notes": ["BoltzTraP2 interpolated the bands from 138 k-points that symmetry leaves distinct, and misses further points near the edges by about 3 meV.", "Each mass is that of one parabolic band with as many electrons and the same conductivity or Seebeck coefficient. Those are of the electrons alone, and count the undoped crystal's own among them.", "The values without an axis are for grains of all orientations side by side.", "While one sign of carrier conducts, the coefficient depends on how the relaxation time changes with energy, and not on its length. The second set of values has scattering in proportion to the density of states, which in doped crystals missed measurements by more, nearly always falling short, and sometimes had the wrong sign.", "Doping only moves the Fermi level in the static crystal's bands, which is crude at 10²¹ per cm³. Phonon drag and polarons are left out, and whether the crystal can be so doped or so heated isn't calculated.", "The remaining notes are on the crystal's structure and ground state.", "r²SCAN+rVV10 puts Cu's and Ag's filled d levels too high, so such a compound's gap is typically 0.6 to 1.1 eV too narrow, and can close."], "caution": "Some of these results are doubtful; see the notes after them.", "structure": {"cell": {"a": 6.075, "c": 11.688}, "sites": [["Ag", "2a", 0, 0, 0], ["Ag", "2c", 0, 0.5, 0.25], ["Mg", "2b", 0, 0, 0.5], ["Sn", "2d", 0, 0.5, 0.75], ["Se", "8g", 0.2378, 0.2527, 0.6245]], "relaxed_in": "r²SCAN+rVV10", "starting_structure": "a calculated one from the Alexandria database"}, "values": {"net_doping_per_cm3": [1e+18, 1e+19, 1e+20, 1e+21], "seebeck_coefficient_microvolt_per_K": {"300 K": [-232, -84, -25, null], "600 K": [-326, -151, -54, null], "900 K": [-362, -205, -88, null]}, "seebeck_coefficient_with_scattering_by_density_of_states_microvolt_per_K": {"300 K": [-178, -43, 1, null], "600 K": [-262, -91, 1, null], "900 K": [-306, -133, -6, null]}, "seebeck_coefficient_by_axis_microvolt_per_K": {"a": {"300 K": [-233, -84, -26, null], "600 K": [-327, -152, -55, null], "900 K": [-364, -206, -92, null]}, "c": {"300 K": [-232, -83, -25, null], "600 K": [-325, -150, -51, null], "900 K": [-358, -202, -81, null]}}, "conductivity_over_relaxation_time_1e18_per_ohm_m_s": {"300 K": [0.2, 1.7, 10, null], "600 K": [0.18, 1.6, 9.9, null], "900 K": [0.17, 1.4, 9.2, null]}, "conductivity_over_relaxation_time_by_axis_1e18_per_ohm_m_s": {"a": {"300 K": [0.19, 1.7, 10, null], "600 K": [0.17, 1.6, 9.9, null], "900 K": [0.17, 1.4, 9.2, null]}, "c": {"300 K": [0.21, 1.8, 10, null], "600 K": [0.18, 1.7, 10, null], "900 K": [0.18, 1.5, 9.2, null]}}, "undoped_seebeck_coefficient_microvolt_per_K": {"600 K": -468, "900 K": -326}, "undoped_seebeck_coefficient_with_scattering_by_density_of_states_microvolt_per_K": {"600 K": -613, "900 K": -395}, "undoped_seebeck_coefficient_by_axis_microvolt_per_K": {"a": {"600 K": -483, "900 K": -332}, "c": {"600 K": -441, "900 K": -312}}, "undoped_conductivity_over_relaxation_time_1e18_per_ohm_m_s": {"600 K": 0.003, "900 K": 0.065}, "undoped_conductivity_over_relaxation_time_by_axis_1e18_per_ohm_m_s": {"a": {"600 K": 0.0029, "900 K": 0.063}, "c": {"600 K": 0.0032, "900 K": 0.068}}, "undoped_carriers_of_each_sign_per_cm3": {"600 K": 1.4e+16, "900 K": 3.8e+17}, "fermi_level_above_the_conduction_band_bottom_eV": {"300 K": [0.0, 0.12, 0.41, null], "600 K": [-0.06, 0.09, 0.4, null], "900 K": [-0.15, 0.05, 0.36, null]}, "conductivity_mass_in_electron_masses": {"300 K": [0.14, 0.16, 0.27, null], "600 K": [0.16, 0.18, 0.28, null], "900 K": [0.19, 0.2, 0.31, null]}, "seebeck_mass_in_electron_masses": {"300 K": [0.13, 0.14, 0.18, null], "600 K": [0.14, 0.14, 0.2, null], "900 K": [0.15, 0.16, 0.22, null]}, "highest_power_factor_over_relaxation_time_1e10_W_per_m_K2_s": {"300 K": 1.3, "600 K": 3.6, "900 K": 9.2}, "doping_at_that_power_factor_per_cm3": {"300 K": 4e+18, "600 K": 1e+19, "900 K": 2e+20}, "seebeck_coefficient_at_that_power_factor_microvolt_per_K": {"300 K": -133, "600 K": -137, "900 K": -79}, "with_a_coefficient_of_at_least_100_microvolt_per_K": {"highest_power_factor_over_relaxation_time_1e10_W_per_m_K2_s": {"900 K": 6.9}, "doping_at_that_power_factor_per_cm3": {"900 K": 7e+19}, "seebeck_coefficient_at_that_power_factor_microvolt_per_K": {"900 K": -100}}, "gap_of_these_bands_eV": 0.73}, "ground_state": {"method": "r²SCAN+rVV10", "program": "dft", "energy_above_hull_meV_per_atom": 19, "magnetic_order": "none"}, "notes_on_the_results": {"notes": ["The undoped crystal's own electrons and holes change the coefficient by 10 μV/K or more up to 10¹⁸ per cm³ at 900 K, and the second set's often at heavier doping and lower temperature too. Those values hang on the gap, and on giving electrons and holes the same relaxation time. r²SCAN usually makes a gap too narrow. HSE06 gives these bands a gap of 1.27 eV.", "The bands have a gap of 0.73 eV, against a gap of 0.77 eV without spin–orbit coupling.", "Within 0.3 eV of their bottom, the conduction bands have minima at Γ (one valley).", "The undoped values hang on the gap, and the coefficient above all on the assumption that electrons and holes have the same relaxation time. At 600 K they hold only for a perfect crystal, since a real one's defects can outnumber so few carriers. At 300 K the gap is too wide for the sums to give them.", "A null Seebeck coefficient at one doping is where the Fermi level would lie over 0.5 eV beyond the gap, which wasn't calculated.", "The highest power factor is sought among the dopings of 10¹⁷ to 10²¹ per cm³ that give the coefficient the carriers' own sign, and leave the Fermi level within 0.5 eV of the gap. At 900 K it is still rising at one of those limits. At 900 K its coefficient is under 100 μV/K in size, so the carriers' own conduction of heat would leave a poor thermoelectric."]}, "run_times": {"this_property": ["r²SCAN single point, 2 runs (8 atoms): 9 s (4×4×4 k-mesh) and 19 s (200 k-points) on 4 vCPUs (AMD EPYC).", "r²SCAN single point with band energies, 2 runs (8 atoms, 5×5×5 k-mesh): 14 s (bands at 3 k-points) and 29 s (bands at 97 k-points) on 4 vCPUs (AMD EPYC).", "r²SCAN+SOC single point with band energies, 4 runs (8 atoms, 5×5×5 k-mesh): from 20 s (bands at 15 k-points) to 41 s (bands at 83 k-points) on 16 vCPUs (AMD EPYC), summing to 1.9 min.", "BoltzTraP2, band interpolation and Boltzmann transport (8 atoms, 10 bands, 138 irreducible k-points): 12 s on 4 vCPUs (AMD EPYC).", "BoltzTraP2, band interpolation and search for valleys (8 atoms, 10 bands, 138 irreducible k-points): 10 s on 4 vCPUs (AMD EPYC).", "Together these used 36 vCPU-minutes."]}}